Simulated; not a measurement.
{"formula": "Sr3As2", "space_group": "Pnma", "property": "relaxed structure and formation energy", "method": {"name": "r²SCAN+rVV10", "program": "dft", "known_error": "On compounds with a large volume per atom in our tests, it missed measured formation enthalpies by 0.06 eV per atom and volumes by 1.7% on average. Its competing phases and elements may have used any of our builds. Put on one zero, their energies agreed within 0.13 meV per atom in nine of ten, but about one magnetic run in fifty ended in another state."}, "notes": ["A learned potential took the relaxation's first steps, and DFT finished it. No distortion of lower symmetry was looked for, except any that an order of spins or orbitals brings, so the crystal may be unstable against one.", "The hull is built from a list of measured and predicted phases of these elements, in the same method. Most of those were relaxed by a learned potential and then loosely by DFT, which in a few left the potential's cell as it was.", "A label such as Sr1 counts that element's sites, in the structure's order.", "The formation energy is relative to fcc Sr (ferromagnetic in r²SCAN+rVV10, unlike the real metal; the moments lower that metal by about 8 meV per Sr atom) and grey As.", "The gap in r²SCAN+rVV10 is typically 20 to 30% too narrow, by our tests."], "structure": {"cell": {"a": 8.126, "b": 4.536, "c": 17.212}, "sites": [["Sr", "4c", 0.0178, 0.25, 0.106], ["Sr", "4c", 0.1425, 0.25, 0.7172], ["Sr", "4c", 0.369, 0.25, 0.9363], ["As", "4c", 0.1537, 0.25, 0.3007], ["As", "4c", 0.2681, 0.25, 0.5448]], "relaxed_in": "r²SCAN+rVV10", "before_relaxation": {"source": "a guess, made by putting other elements into another crystal's structure, and relaxing or resizing it with learned potentials", "space_group": "Pnma", "cell": {"a": 8.197, "b": 4.567, "c": 17.242}, "sites": [["Sr", "4c", 0.0192, 0.25, 0.1064], ["Sr", "4c", 0.1429, 0.25, 0.7179], ["Sr", "4c", 0.3668, 0.25, 0.9365], ["As", "4c", 0.1552, 0.25, 0.3009], ["As", "4c", 0.2685, 0.25, 0.5454]]}}, "values": {"formation_energy_eV_per_atom": -1.357, "energy_above_hull_meV_per_atom": 0, "cohesive_energy_eV_per_atom": 3.75, "band_gap_eV": 1.2, "gap_is_direct": true, "least_direct_gap_eV": 1.2, "density_g_per_cm3": 4.32, "volume_Å3_per_atom": 31.72, "magnetic_order": "none", "dimensions_of_bonding": 3, "is_polar": false, "nearest_neighbours_Å": {"Sr–As": 3.05}, "neighbours": {"Sr1": "5 As at 3.05 to 3.53 Å", "Sr2": "5 As (1 at 3.14, 2 at 3.15 and 2 at 3.32 Å) [SrAs₅ square pyramid]", "Sr3": "5 As (2 at 3.14 and 3 at 3.26 Å) [SrAs₅ square pyramid]", "As1": "8 Sr at 3.15 to 3.53 Å", "As2": "7 Sr at 3.05 to 3.29 Å"}, "shortest_distances_of_other_pairs_Å": {"Sr–Sr": 3.45}, "lowest_mixture_of_other_formulas": [{"formula": "Sr5As3", "space_group": "P6_3/mcm", "share_of_atoms": 0.533, "formation_energy_eV_per_atom": -1.293, "structure_is_from": "the Materials Project"}, {"formula": "Sr4As3", "space_group": "Pbam", "share_of_atoms": 0.467, "formation_energy_eV_per_atom": -1.366, "structure_is_from": "the Materials Project"}], "energy_above_that_mixture_meV_per_atom": -29}, "measured": ["Measured on Sr3As2 (phase not stated): formation enthalpy -147.3 kcal/mol (298 K)."], "notes_on_the_results": {"notes": ["Through its 5 As, Sr1 shares edges with 9 Sr, and corners with 14 Sr (Sr–As–Sr 96 to 161°). Through its 5 As, Sr2 shares a face with 1 Sr, edges with 9 Sr, and corners with 13 Sr (Sr–As–Sr 117 to 161°). Through its 5 As, Sr3 shares a face with 1 Sr, edges with 8 Sr, and corners with 13 Sr (Sr–As–Sr 117 to 161°).", "Another structure of this formula, one built by analogy with a form of Sr₃P₂, in space group I-42d, lies 15 meV per atom above the crystal.", "The relaxed crystal is itself among the listed phases, one built by analogy with a form of Sc₃As₂.", "No moments survive from a start with parallel spins.", "The band gap is direct, at Γ."]}, "run_times": {"relaxation_and_ground_state": ["The learned potential PET-MAD, first guess at the structure, which DFT may not use (20 atoms): 11 s on 4 vCPUs (AMD EPYC).", "r²SCAN+rVV10 single point (20 atoms, 18 k-points, spin-polarised): 29 s on 4 vCPUs (AMD EPYC).", "r²SCAN+rVV10 single point (20 atoms, 64 k-points): 13 s on 16 vCPUs (AMD EPYC).", "r²SCAN+rVV10 relaxation (20 atoms, 18 k-points, 4 steps): 13 s on 16 vCPUs (AMD EPYC).", "r²SCAN+rVV10 single point with band energies (20 atoms, 16 k-points, bands at 45 k-points): 21 s on 16 vCPUs (AMD EPYC).", "r²SCAN+rVV10 single point with band energies (20 atoms, 16 k-points, bands at 4 k-points): 19 s on 4 vCPUs (AMD EPYC).", "Together these used 16 vCPU-minutes."]}}